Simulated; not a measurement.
{"formula": "KNpGeBr6", "space_group": "P-31c", "property": "magnetic ordering temperature, exchange couplings and magnons", "method": {"name": "r²SCAN+U (U = 1 eV on Np) fit to collinear orders' energies, with a classical Monte Carlo", "program": "The DFT code and UppASD 6.0.2", "known_error": "Our tests had too few crystals with such spins to give its error."}, "notes": ["These values belong to the calculated collinear order, which may well not be the real one, and another order would have others.", "The couplings are from the energies of collinear orders, with the relaxed crystal held. 9 runs were made, in cells of up to 36 atoms. The k-meshes have 9 to 18 points.", "The remaining notes are on the crystal's structure and ground state.", "The ground state's moments on neptunium are the spins alone, without the orbital moments that spin–orbit coupling brings. The real moments on neptunium, and their order, may be quite different, or they may vanish.", "r²SCAN+U can choose the wrong magnetic order, or give one to a crystal that really has none."], "caution": "Some of these results are doubtful; see the notes after them.", "values": {"curie_temperature_K": null}, "structure": {"cell": {"a": 7.373, "c": 14.2}, "sites": [["K", "2b", 0, 0, 0], ["Np", "2c", "1/3", "2/3", 0.25], ["Ge", "2d", "2/3", "1/3", 0.25], ["Br", "12i", 0.0094, 0.3719, 0.6338]], "relaxed_in": "r²SCAN+U (U = 1 eV on Np)", "starting_structure": "a calculated one from the Alexandria database"}, "ground_state": {"method": "r²SCAN+U", "program": "dft", "energy_above_hull_meV_per_atom": 36, "magnetic_order": "ferromagnetic", "kind_of_order_is_decided_in_this_method": false}, "notes_on_the_results": {"notes": ["Because of the f moments of Np, none of the figures below is given as a value.", "They are fitted to E = −Σ J e·e over pairs of unit vectors, so a positive J favours parallel spins. There are 2 couplings, out to 8.3 Å, which take in those of longer bonds. The fit misses the energies by 0.00 meV per spin, where those energies span 0.04 meV per spin. The spins are Np 4.0 μB, by the orders' net moments. Spin–orbit coupling is left out, and the functional describes the f moments of Np badly, so what follows may be far from the truth.", "No coupling reaches 0.01 meV, so its spins are as good as free, and there are no values.", "The remaining notes are on the crystal's structure and ground state.", "The magnetic order is undecided, since the lowest states are too close to rank with confidence. The spins lie 7.4 Å or more apart and hardly couple, so they would be paramagnetic at all but the lowest temperatures."]}, "run_times": {"this_property": ["r²SCAN+U single point, 2 runs (18 atoms, 18 k-points, spin-polarised): 81 to 95 s each on 4 vCPUs (Intel Xeon).", "r²SCAN+U single point, 7 runs (36 atoms, spin-polarised): from 29 s to 66 s (both of those: 9 k-points) on 16 vCPUs (Intel Xeon), summing to 5.9 min.", "Together these used 1.8 vCPU-hours."]}}